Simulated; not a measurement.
{"layers_of": "Cl", "formula": "Cl", "series": "Only the coverage changes.", "face": "W(110)", "about": "Part of a network of reactions for the thermal atomic layer deposition of W on itself. The slab was cut from the crystal at rev-vdW-DF2's lattice (a = 3.172 Å), and is 6.7 Å thick, with its lowest 50% of atoms held. In rev-vdW-DF2's tests of this slab with Cl, CO and an adatom, a finer k-mesh than the energies' moved an energy of adsorption by up to 0.04 eV (2.1%), a wider cell (where the site was the same) by 0.010 eV (0.5%), and more held layers by 0.02 eV (0.8%), where the percentages are of those energies' mean size.", "method": "Plane-wave PAW DFT in our DFT code. rev-vdW-DF2 made the structures and vibrations, from starts that learned potentials proposed, and r²SCAN+rVV10, optB88-vdW and RPBE are single points on those structures. optB88-vdW is close kin to rev-vdW-DF2, so their agreement shows little. RPBE has no dispersion, so it binds large fragments too weakly, to the slab and to each other. A star marks what is adsorbed. Energies are electronic, with no zero-point energy unless they say so. PET-MAD ran with D3 dispersion. The slab is W64, with its lowest 32 atoms held, in a cell of 1.14 nm² by 22.5 Å, with a dipole correction. Its k-mesh is 3×3 for structures and 3×3 for energies, which are extrapolated from a Gaussian smearing of 0.2 eV. Each energy had a search for lower electronic states. rev-vdW-DF2's also tested for a magnet, and the other methods have spin only where it found one. Each layer is the lowest that was found with every copy whole and touching the slab, and with no atom of the slab over about 1.8 Å from its site. It has to repeat with the cell, so an order that doesn't fit is missed. Copies may not come within bonding distance, of about 1.25 single bonds, except by metal, Si or B atoms, or as bare P. Nothing here tests a layer against breaking up, or against a compound of the film.", "known_errors": ["Against 9 binding energies of H, O and small molecules on Ru, Rh and Ir, derived from measurements, the mean absolute error was 0.33 eV (29% of the mean size) in rev-vdW-DF2, 0.49 (43%) in r²SCAN+rVV10, 0.33 (29%) in optB88-vdW and 0.29 (25%) in RPBE. In rev-vdW-DF2, all of them were too strong. RPBE's error is mostly that of NH₃ and two alkanes, which it binds too weakly or not at all. In rev-vdW-DF2, 7 differences between them of over 0.2 eV (0.61 on average) were 25% off, and 100% had the right sign. So rev-vdW-DF2 missed our pass mark (0.2 eV and 25%, with differences under 50% off and 85% right in sign). Trends between faces are barely tested. No measured case had a halogen, a precursor or a large ligand, or was on Mo or a compound.", "Against the 7 densest layers seen in vacuum on Ru and Rh, the mean absolute error was 0.10 of a layer (17% of the mean size) in rev-vdW-DF2, 0.14 (23%) in r²SCAN+rVV10, 0.10 (17%) in optB88-vdW and 0.08 (14%) in RPBE. Ours end where one more molecule binds by under 30 kT, partly at assumed temperatures, and Cl's and Br's were 56% and 31% too dense in rev-vdW-DF2, though slow sticking may limit the measured ones. Against 2 measured falls of binding with coverage on Ru, the mean absolute error was 0.18 eV (41% of the mean size) in rev-vdW-DF2, 0.15 (34%) in r²SCAN+rVV10, 0.18 (40%) in optB88-vdW and 0.07 (16%) in RPBE. So rev-vdW-DF2 met our pass mark (20% in the layers, and 0.2 eV and 50% in the falls). No measured case was of a large ligand, or on Mo or a compound.", "For 42 random fragments and faces, a search twice as long from another seed differed by 0.010 eV a copy on average over 216 counts (4% of their mean change with coverage), and 0.24 at worst, where no atom of the slab had moved by over 0.8 Å. Where one had, it was 0.037 eV a copy on average over 69 counts (11% of their mean change with coverage), and 0.23 at worst.", "In 54 random cases with no spin in the narrower cells, VASP's r²SCAN+rVV10 gave the changes in a copy's mean energy with coverage within 0.011 eV of this program's on average (2.4% of their mean size), and 0.05 eV at worst."], "search": "At each count the learned potential PET-MAD began 64 to 80 relaxations, of ordered and random arrangements and of changes to the lowest. Another learned potential also ranked the lowest, with short anneals. DFT relaxed up to 4 of each count, and a lower one may exist.", "reaction": "½ Cl2(g) → Cl*", "how_to_read": "A further copy's energy is the mean for those added since the row before. Structures have z from the clean slab's highest atom. Only the last listed copy vibrates, with everything else still, and it needn't be a typical one.", "clean_face_in_rev-vdW-DF2": {"sides_Å": [[10.99, 0.0], [-3.66, 10.36]], "repeats_of_its_smallest_cell": 16, "work_function_eV": 5.02, "highest_atoms_Å": "W 0.00 0.00 -2.17; W -0.92 2.59 -2.17; W -1.83 5.18 -2.17; W -2.75 7.77 -2.17; W 2.75 0.00 -2.17; W 1.83 2.59 -2.17; W 0.92 5.18 -2.17; W 0.00 7.77 -2.17; W 5.49 0.00 -2.17; W 4.58 2.59 -2.17; W 3.66 5.18 -2.17; W 2.75 7.77 -2.17; W 8.24 0.00 -2.17; W 7.32 2.59 -2.17; W 6.41 5.18 -2.17; W 5.49 7.77 -2.17; W 0.92 1.30 0.00; W 0.00 3.88 0.00; W -0.92 6.47 0.00; W -1.83 9.06 0.00; W 3.66 1.30 0.00; W 2.75 3.88 0.00; W 1.83 6.47 0.00; W 0.92 9.06 0.00; W 6.41 1.29 0.00; W 5.49 3.89 0.00; W 4.58 6.47 0.00; W 3.66 9.06 0.00; W 9.16 1.29 0.00; W 8.24 3.88 0.00; W 7.32 6.47 0.00; W 6.41 9.06 0.00"}, "layers": [{"copies": 1, "per_nm²": 0.9, "each_further_copy_eV": {"rev-vdW-DF2": -2.85, "r²SCAN+rVV10": -3.14, "optB88-vdW": -2.82, "RPBE": -2.38, "range": "0.76 eV, 27% of their mean size (0.32 eV without RPBE)", "signs": "agree"}, "in_rev-vdW-DF2": {"copies_by_their_bonds": {"Cl to 3 W": 1}, "bonds_to_the_slab_Å": {"Cl–W": "2.49 to 2.60"}, "mean_bader_charge_e": -0.59, "work_function_eV": 4.91, "largest_move_of_a_slab_atom_Å": 0.08, "the_last_copy's_wavenumbers_cm-1": "132 150 244", "structure_Å": "Cl 4.90 0.42 1.93"}}, {"copies": 4, "per_nm²": 3.5, "each_further_copy_eV": {"rev-vdW-DF2": -2.91, "r²SCAN+rVV10": -3.17, "optB88-vdW": -2.89, "RPBE": -2.41, "range": "0.76 eV, 27% of their mean size (0.28 eV without RPBE)", "signs": "agree"}, "mean_of_all_copies_eV": {"rev-vdW-DF2": -2.89, "r²SCAN+rVV10": -3.16, "optB88-vdW": -2.87, "RPBE": -2.4}, "in_rev-vdW-DF2": {"copies_by_their_bonds": {"Cl to 3 W": 4}, "bonds_to_the_slab_Å": {"Cl–W": "2.48 to 2.60"}, "to_the_nearest_other_copy_Å": "4.83", "mean_bader_charge_e": -0.6, "work_function_eV": 4.61, "largest_move_of_a_slab_atom_Å": 0.09, "the_last_copy's_wavenumbers_cm-1": "135 154 249", "structure_Å": "Cl 0.32 5.61 1.93; Cl 2.15 0.43 1.93; Cl 7.92 2.16 1.93; Cl 6.09 7.34 1.93"}}, {"copies": 6, "per_nm²": 5.3, "each_further_copy_eV": {"rev-vdW-DF2": -2.73, "r²SCAN+rVV10": -2.98, "optB88-vdW": -2.71, "RPBE": -2.2, "range": "0.78 eV, 29% of their mean size (0.27 eV without RPBE)", "signs": "agree"}, "mean_of_all_copies_eV": {"rev-vdW-DF2": -2.84, "r²SCAN+rVV10": -3.1, "optB88-vdW": -2.82, "RPBE": -2.33}, "in_rev-vdW-DF2": {"copies_by_their_bonds": {"Cl to 3 W": 6}, "bonds_to_the_slab_Å": {"Cl–W": "2.47 to 2.67"}, "to_the_nearest_other_copy_Å": "3.38 to 4.02", "mean_bader_charge_e": -0.59, "work_function_eV": 4.49, "largest_move_of_a_slab_atom_Å": 0.12, "the_last_copy's_wavenumbers_cm-1": "130 162 248", "structure_Å": "Cl 3.42 7.40 1.95; Cl 6.76 3.13 1.94; Cl 4.82 0.36 1.95; Cl 10.40 0.42 1.96; Cl -2.16 7.35 1.96; Cl 1.48 4.64 1.94"}}, {"copies": 8, "per_nm²": 7.0, "each_further_copy_eV": {"rev-vdW-DF2": -2.25, "r²SCAN+rVV10": -2.46, "optB88-vdW": -2.23, "RPBE": -1.62, "range": "0.84 eV, 39% of their mean size (0.23 eV without RPBE)", "signs": "agree"}, "mean_of_all_copies_eV": {"rev-vdW-DF2": -2.69, "r²SCAN+rVV10": -2.94, "optB88-vdW": -2.67, "RPBE": -2.16}, "in_rev-vdW-DF2": {"copies_by_their_bonds": {"Cl to 3 W": 8}, "bonds_to_the_slab_Å": {"Cl–W": "2.45 to 2.65"}, "to_the_nearest_other_copy_Å": "3.17", "mean_bader_charge_e": -0.57, "work_function_eV": 4.56, "largest_move_of_a_slab_atom_Å": 0.11, "the_last_copy's_wavenumbers_cm-1": "134 177 251", "structure_Å": "Cl 3.00 5.65 1.96; Cl 1.17 3.06 1.96; Cl 10.32 0.47 1.96; Cl 4.83 8.24 1.96; Cl 8.49 5.65 1.96; Cl 6.66 3.06 1.96; Cl 4.83 0.47 1.96; Cl -0.66 8.24 1.96"}}, {"copies": 10, "per_nm²": 8.8, "each_further_copy_eV": {"rev-vdW-DF2": -2.19, "r²SCAN+rVV10": -2.39, "optB88-vdW": -2.24, "RPBE": -1.69, "range": "0.70 eV, 33% of their mean size (0.20 eV without RPBE)", "signs": "agree"}, "mean_of_all_copies_eV": {"rev-vdW-DF2": -2.59, "r²SCAN+rVV10": -2.83, "optB88-vdW": -2.59, "RPBE": -2.06}, "in_rev-vdW-DF2": {"copies_by_their_bonds": {"Cl to 3 W": 6, "Cl to 2 W": 2, "Cl to 1 W": 2}, "bonds_to_the_slab_Å": {"Cl–W": "2.36 to 2.63"}, "to_the_nearest_other_copy_Å": "3.10 to 3.32", "mean_bader_charge_e": -0.54, "work_function_eV": 5.02, "largest_move_of_a_slab_atom_Å": 0.2, "the_last_copy_is_bonded": "Cl to 1 W", "the_last_copy's_wavenumbers_cm-1": "105 159 280", "structure_Å": "Cl 5.04 2.25 1.99; Cl 1.66 3.97 2.17; Cl 5.95 5.52 1.99; Cl 1.97 0.53 1.90; Cl 3.29 7.29 1.92; Cl 9.33 3.79 2.17; Cl -1.97 7.24 1.90; Cl 4.04 10.84 1.92; Cl 6.46 8.98 2.46; Cl 0.87 9.15 2.46"}}, {"copies": 12, "per_nm²": 10.5, "each_further_copy_eV": {"rev-vdW-DF2": -1.8, "r²SCAN+rVV10": -2.0, "optB88-vdW": -1.74, "RPBE": -1.05, "range": "0.95 eV, 58% of their mean size (0.26 eV without RPBE)", "signs": "agree"}, "mean_of_all_copies_eV": {"rev-vdW-DF2": -2.46, "r²SCAN+rVV10": -2.69, "optB88-vdW": -2.45, "RPBE": -1.89}, "in_rev-vdW-DF2": {"copies_by_their_bonds": {"Cl to 3 W": 8, "Cl to 1 W": 4}, "bonds_to_the_slab_Å": {"Cl–W": "2.38 to 2.56"}, "to_the_nearest_other_copy_Å": "3.00 to 3.01", "mean_bader_charge_e": -0.52, "work_function_eV": 5.14, "largest_move_of_a_slab_atom_Å": 0.06, "the_last_copy_is_bonded": "Cl to 1 W", "the_last_copy's_wavenumbers_cm-1": "106 188 265", "structure_Å": "Cl 10.41 0.41 1.90; Cl 8.58 5.59 1.90; Cl 4.91 0.41 1.90; Cl 0.00 3.89 2.44; Cl 3.66 9.07 2.44; Cl 2.42 2.18 1.91; Cl 6.08 7.36 1.91; Cl 3.08 5.59 1.90; Cl -1.83 9.07 2.44; Cl 0.58 7.36 1.91; Cl 7.91 2.18 1.90; Cl 5.50 3.89 2.44"}}, {"copies": 13, "per_nm²": 11.4, "each_further_copy_eV": {"rev-vdW-DF2": 0.55, "r²SCAN+rVV10": 0.5, "optB88-vdW": 0.62, "RPBE": 1.38, "range": "0.88 eV, 115% of their mean size (0.12 eV without RPBE)", "signs": "agree"}, "mean_of_all_copies_eV": {"rev-vdW-DF2": -2.23, "r²SCAN+rVV10": -2.45, "optB88-vdW": -2.21, "RPBE": -1.64}, "in_rev-vdW-DF2": {"copies_by_their_bonds": {"Cl to 3 W": 7, "Cl to 1 W": 4, "Cl to 2 W": 2}, "bonds_to_the_slab_Å": {"Cl–W": "2.35 to 2.60"}, "to_the_nearest_other_copy_Å": "2.72 to 3.07", "mean_bader_charge_e": -0.51, "work_function_eV": 5.25, "largest_move_of_a_slab_atom_Å": 0.22, "the_last_copy_is_bonded": "Cl to 1 W", "the_last_copy's_wavenumbers_cm-1": "96 157 287", "structure_Å": "Cl 6.89 2.99 1.81; Cl 1.94 6.59 2.43; Cl -1.26 4.78 1.90; Cl 7.12 6.07 2.42; Cl 2.04 0.57 1.73; Cl -3.46 8.99 2.22; Cl 4.30 4.80 1.83; Cl 1.41 3.48 2.12; Cl 2.40 9.94 1.89; Cl -0.52 8.10 1.93; Cl 4.76 8.06 1.87; Cl 4.30 1.85 2.62; Cl 9.34 1.26 2.46"}}, {"copies": 14, "per_nm²": 12.3, "each_further_copy_eV": {"rev-vdW-DF2": -0.43, "r²SCAN+rVV10": -0.44, "optB88-vdW": -0.45, "RPBE": 0.38, "range": "0.83 eV, 195% of their mean size (0.02 eV without RPBE)", "signs": "differ, but only by RPBE's"}, "mean_of_all_copies_eV": {"rev-vdW-DF2": -2.1, "r²SCAN+rVV10": -2.3, "optB88-vdW": -2.08, "RPBE": -1.5}, "in_rev-vdW-DF2": {"copies_by_their_bonds": {"Cl to 3 W": 6, "Cl to 1 W": 6, "Cl to 2 W": 2}, "bonds_to_the_slab_Å": {"Cl–W": "2.33 to 2.69"}, "to_the_nearest_other_copy_Å": "2.88 to 3.03", "mean_bader_charge_e": -0.49, "work_function_eV": 5.4, "largest_move_of_a_slab_atom_Å": 0.27, "the_last_copy_is_bonded": "Cl to 3 W", "the_last_copy's_wavenumbers_cm-1": "205 258 293", "structure_Å": "Cl -2.24 6.56 2.08; Cl -0.41 1.38 2.08; Cl 0.61 7.42 1.82; Cl 2.45 2.24 1.82; Cl 5.22 3.12 2.55; Cl 3.39 8.30 2.55; Cl 6.40 8.80 2.39; Cl 8.23 3.62 2.39; Cl 7.74 0.66 1.86; Cl 5.90 5.83 1.86; Cl -1.64 9.52 2.40; Cl 0.19 4.34 2.40; Cl 1.14 10.62 1.84; Cl 2.97 5.44 1.84"}}, {"copies": 15, "per_nm²": 13.2, "each_further_copy_eV": {"rev-vdW-DF2": 1.93, "r²SCAN+rVV10": 1.9, "optB88-vdW": 2.07, "RPBE": 2.67, "range": "0.77 eV, 36% of their mean size (0.17 eV without RPBE)", "signs": "agree"}, "mean_of_all_copies_eV": {"rev-vdW-DF2": -1.83, "r²SCAN+rVV10": -2.02, "optB88-vdW": -1.81, "RPBE": -1.22}, "in_rev-vdW-DF2": {"copies_by_their_bonds": {"Cl to 3 W": 8, "Cl to 1 W": 4, "Cl to 2 W": 3}, "bonds_to_the_slab_Å": {"Cl–W": "2.35 to 2.74"}, "to_the_nearest_other_copy_Å": "2.68 to 2.95", "mean_bader_charge_e": -0.49, "work_function_eV": 5.38, "largest_move_of_a_slab_atom_Å": 0.74, "the_last_copy_is_bonded": "Cl to 1 W", "the_last_copy's_wavenumbers_cm-1": "150 183 209", "structure_Å": "Cl 0.21 5.38 1.75; Cl 5.50 5.36 1.93; Cl 2.41 9.94 1.87; Cl 2.79 3.96 2.39; Cl 8.11 2.02 1.77; Cl -2.72 10.16 1.87; Cl 5.26 2.46 1.80; Cl 4.62 8.03 1.80; Cl -0.53 8.21 1.84; Cl 2.23 7.03 2.65; Cl 0.10 2.52 2.11; Cl 3.31 0.78 2.65; Cl 7.39 7.61 2.51; Cl 8.35 4.89 2.27; Cl 5.73 10.16 3.11"}}, {"copies": 16, "per_nm²": 14.1, "each_further_copy_eV": {"rev-vdW-DF2": 0.59, "r²SCAN+rVV10": 0.66, "optB88-vdW": 0.68, "RPBE": 1.44, "range": "0.85 eV, 101% of their mean size (0.09 eV without RPBE)", "signs": "agree"}, "mean_of_all_copies_eV": {"rev-vdW-DF2": -1.68, "r²SCAN+rVV10": -1.86, "optB88-vdW": -1.65, "RPBE": -1.05}, "in_rev-vdW-DF2": {"copies_by_their_bonds": {"Cl to 3 W": 8, "Cl to 1 W": 8}, "bonds_to_the_slab_Å": {"Cl–W": "2.36 to 2.49"}, "to_the_nearest_other_copy_Å": "2.77", "mean_bader_charge_e": -0.47, "work_function_eV": 5.83, "largest_move_of_a_slab_atom_Å": 0.23, "the_last_copy_is_bonded": "Cl to 3 W", "the_last_copy's_wavenumbers_cm-1": "264 289 354", "structure_Å": "Cl 5.12 2.05 1.74; Cl 2.21 0.54 1.74; Cl 3.55 8.31 2.60; Cl -1.94 8.31 2.60; Cl 7.70 0.54 1.74; Cl 2.64 3.13 2.60; Cl 3.12 5.72 1.74; Cl 8.13 3.13 2.60; Cl 0.11 4.64 2.60; Cl 8.62 5.72 1.74; Cl 6.52 9.82 2.60; Cl 6.04 7.23 1.74; Cl -0.37 2.05 1.74; Cl 5.60 4.64 2.60; Cl 1.03 9.82 2.60; Cl 0.54 7.23 1.74"}}], "denser_layers": "The search stopped once further copies bound over 3.5 eV more weakly than a lone one on PET-MAD. The last rows may lie past any real saturation.", "unevenness": "In rev-vdW-DF2 these counts lie above patches of a thinner and a denser layer: 13 (0.49 eV a cell), 15 (0.67 eV a cell). Either the copies gather into islands, or the cell or the search missed a lower arrangement.", "lower_structures": ["In rev-vdW-DF2, with 15 in the cell, a start in which a copy rose out of contact with the slab ended 1.77 eV a cell lower, so that layer is at best metastable."], "whether_the_methods_agree_on_further_copies": {"margin_eV": 0.05, "on_each_member's_sign": {"agree": 9, "disagree": 1}, "on_each_pair's_order": {"agree": 42, "disagree": 1, "too_close_to_tell": 2}}, "run_times": ["a search for a fragment's layers with the learned potential PET-MAD (80 atoms): 1,194 s on 16 vCPUs (Intel Xeon).", "anneals by molecular dynamics, and relaxations with a learned potential, and not DFT, 10 runs (65 to 80 atoms): 70 to 227 s each on one shared H100.", "relaxations with a learned potential, and not DFT, 10 runs (65 to 80 atoms): 1 to 3 s each on one shared H100.", "rev-vdW-DF2 relaxation of a slab in our DFT code, 39 runs (64 to 80 atoms): 58 to 824 s each on 16 vCPUs (AMD EPYC, Intel Xeon).", "rev-vdW-DF2 single point on a slab in our DFT code, with a search for lower electronic states, 12 runs (64 to 80 atoms): 35 to 916 s each on 16 vCPUs (AMD EPYC, Intel Xeon).", "r²SCAN+rVV10 single point on a slab in our DFT code, with a search for lower electronic states, 11 runs (64 to 80 atoms): 123 to 541 s each on 16 vCPUs (AMD EPYC, Intel Xeon).", "optB88-vdW single point on a slab in our DFT code, with a search for lower electronic states, 11 runs (64 to 80 atoms): 41 to 120 s each on 16 vCPUs (AMD EPYC, Intel Xeon).", "RPBE single point on a slab in our DFT code, with a search for lower electronic states, 11 runs (64 to 80 atoms): 36 to 147 s each on 16 vCPUs (AMD EPYC, Intel Xeon).", "rev-vdW-DF2 force constants of an adsorbate by finite differences in our DFT code, 10 runs (65 to 80 atoms): 132 to 352 s each on 16 vCPUs (AMD EPYC, Intel Xeon)."]}